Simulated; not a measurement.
{"formula": "Rb6Ge2O7", "space_group": "P2_1/c", "property": "band gap", "method": {"name": "HSE06, without phonons or spin–orbit coupling, but for the values that name the coupling", "program": "dft"}, "structure": {"cell": {"a": 6.833, "b": 9.439, "c": 11.531, "beta": 124.71}, "sites": [["Rb", "4e", 0.1019, 0.2155, 0.2207], ["Rb", "4e", 0.2932, 0.5257, 0.0453], ["Rb", "4e", 0.465, 0.1475, 0.0829], ["Ge", "4e", 0.1773, 0.638, 0.6285], ["O", "2a", 0, 0, 0], ["O", "4e", 0.0076, 0.2123, 0.4351], ["O", "4e", 0.2409, 0.5829, 0.7914], ["O", "4e", 0.4338, 0.6599, 0.6299]], "relaxed_in": "r²SCAN", "starting_structure": "a calculated one from the Materials Project"}, "values": {"band_gap_eV": 4.6, "gap_type": "direct", "valence_top_at": "Γ", "conduction_bottom_at": "Γ", "least_direct_gap_eV": 4.6, "band_gap_with_spin_orbit_eV": 4.6}, "ground_state": {"method": "r²SCAN", "program": "dft", "energy_above_hull_meV_per_atom": 0, "band_gap_eV": 3.61, "magnetic_order": "none"}, "notes_on_the_results": {"notes": ["Spin–orbit coupling doesn't change the gap in r²SCAN on this structure, and so is taken not to change HSE06's."], "on_the_method": {"known_error": "In our tests on crystals other than halides to which it gave 4 to 6 eV, HSE06 missed 14 measured band gaps by 0.4 eV on average, nearly always too narrow, and 28 edges of absorption by as much, either way."}}, "run_times": {"this_property": ["HSE06 single point with band energies (30 atoms, 12 k-points, bands at 6 k-points): 52 s on 16 vCPUs (AMD EPYC).", "r²SCAN+SOC single point with band energies (30 atoms, 16 k-points, with a search for the band edges over many further k-points): 41 s on 16 vCPUs (AMD EPYC).", "Together these used 25 vCPU-minutes.", "Of these, the runs added for a study of the band edges with spin–orbit coupling (methods run: r²SCAN+SOC) used 11 vCPU-minutes.", "A calculation may also rest on runs that weren't added for it."]}}